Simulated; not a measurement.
{"formula": "ZrTi5Ru6", "space_group": "Immm", "property": "orbital make-up of the electronic states", "method": {"name": "r²SCAN, with Löwdin's projections of the states", "program": "our DFT code", "known_error": "In our tests on 61 crystals, our DFT code and VASP agreed within 0.05 eV on a centre and 1 point on a share nine times in ten, but another choice of orbitals often changes a share by 10 to 60% of itself, and typically moves a centre by 0.1 eV, or by 0.3 for an early metal's d and 0.7 for a metal's p."}, "notes": ["Our DFT code projects the states on free atoms' orbitals, made orthogonal by Löwdin's method, and our own script averages over energy, so counts and shares are approximate.", "A shell's centre is the mean energy of the middle 80% of its filled states, over all its element's atoms, and its marks are the means around their 10% and 90% points. Its count includes its share of the bonds, so a formally empty shell has one too.", "Energies are from the Fermi level, and states are counted down to −12 eV, or −17 for Zr 4d and Ti 3d. A shell may have gaps between its marks, so its centre is a mean and needn't be a level. Weight in a distant band can pull a mark far out, and the centre too.", "Densities of states are of both spins, and are converged to about 5%, except beside narrow peaks and in dips. Those at the Fermi level are averaged over about 0.1 eV, so beside a steep edge they take in its tail.", "The rest of the states lies in shells that aren't named, such as most elements' outer s, or in no orbital, as between the atoms. Most metals' empty p shells aren't projected on, so their neighbours' counts and shares take in part of that weight."], "values": {"filled_shells": {"Zr 4d": {"electrons_per_atom": 3.0, "centre_eV": -3.22, "lower_mark_eV": -4.8, "upper_mark_eV": -1.2}, "Ti 3d": {"electrons_per_atom": 2.7, "centre_eV": -2.74, "lower_mark_eV": -4.5, "upper_mark_eV": -1.0}, "Ru 4d": {"electrons_per_atom": 7.4, "centre_eV": -3.03, "lower_mark_eV": -4.5, "upper_mark_eV": -1.6}}, "states_at_the_fermi_level_per_eV_per_atom": 0.21, "mean_states_per_eV_per_atom_in_ranges_from_the_fermi_level": {"−1.5 to 0 eV": 0.5, "−0.3 to 0 eV": 0.22, "0 to 0.3 eV": 0.27, "0 to 1.5 eV": 1.32}, "shares_at_the_fermi_level_percent": {"Ti 3d": 45, "Ru 4d": 28, "Zr 4d": 7, "the rest": 21}, "states_at_the_fermi_level_per_eV_per_atom_of_its_element": {"Zr 4d": 0.16, "Ti 3d": 0.22, "Ru 4d": 0.12}}, "structure": {"cell": {"a": 4.381, "b": 6.211, "c": 13.153}, "sites": [["Zr", "2a", 0, 0, 0], ["Ti", "2d", 0.5, 0, 0.5], ["Ti", "4i", 0, 0, 0.3337], ["Ti", "4j", 0.5, 0, 0.1704], ["Ru", "4h", 0, 0.2426, 0.5], ["Ru", "8l", 0, 0.2534, 0.1693]], "relaxed_in": "r²SCAN", "starting_structure": "a calculated one from the Alexandria database"}, "ground_state": {"method": "r²SCAN", "program": "our DFT code", "energy_above_hull_meV_per_atom": 27, "magnetic_order": "none"}, "notes_on_the_results": {"notes": ["Within 1.5 eV of the Fermi level the density of states, per eV and atom and averaged over about 0.1 eV, is highest (2.33) at +0.95 eV. Within 1.5 eV of the Fermi level it is lowest (0.17) at −0.05 eV."]}, "run_times": {"this_property": ["Our DFT code, r²SCAN single point with density of states (12 atoms, 9×9×9 k-mesh, 16×16×16 k-mesh for the density of states): 1.7 min on 16 vCPUs (Intel Xeon)."]}}